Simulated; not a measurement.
{"formula": "Ag2MnSbS4", "space_group": "Pmn2_1", "property": "electric field gradients and quadrupole couplings", "method": {"name": "r²SCAN", "program": "dft", "known_error": "In our tests on 74 crystals, none a known magnet or with a U, 83 quadrupole couplings lay typically 10% from the measured ones, but small ones can be far off, and in four salts with nearly degenerate d orbitals Fe's Mössbauer splittings were mostly 1.6 to 3 times too large."}, "notes": ["The gradients are for atoms at rest. Vzz is the tensor's principal value of largest size. A coupling is the size of eQVzz/h, for the isotope's tabulated quadrupole moment Q (Stone, IAEA, INDC(NDS)-0833, 2021). A site's number counts its element's sites in the structure's order.", "Spin–orbit coupling is left out, which can move the gradients at and beside Sb. In our tests it moved some heavy elements' by next to nothing, and Bi's in Bi₂Se₃ by over half.", "The gradients are those of the magnetic state, whose order, uneven filling of the orbitals or slight distortion can give a site a gradient or an asymmetry that the structure's symmetry forbids. Where it makes a site's atoms differ, the largest is given. An NQR line leaves out the hyperfine field of that order, which would split it.", "The remaining notes are on the crystal's structure and ground state.", "r²SCAN can give a metal moments that are too large, or that the real one lacks, and can choose the wrong order."], "caution": "Some of these results are doubtful; see the notes after them.", "values": {"sites": {"Ag": {"Vzz_1e21_V_per_m2": 4.09, "asymmetry": 0.07}, "Mn": {"Vzz_1e21_V_per_m2": 1.05, "asymmetry": 0.92, "isotope": "55Mn", "quadrupole_coupling_size_MHz": 8.35, "highest_NQR_line_MHz": 2.24}, "Sb": {"Vzz_1e21_V_per_m2": -4.75, "asymmetry": 0.05, "Vzz_axis": "at 35° to its shortest bond (to S)", "isotope": "121Sb", "quadrupole_coupling_size_MHz": 62.3, "highest_NQR_line_MHz": 18.7}, "S1": {"Vzz_1e21_V_per_m2": 12.7, "asymmetry": 0.06, "isotope": "33S", "quadrupole_coupling_size_MHz": 21.4, "highest_NQR_line_MHz": 10.7}, "S2": {"Vzz_1e21_V_per_m2": 12.8, "asymmetry": 0.11, "isotope": "33S", "quadrupole_coupling_size_MHz": 21.5, "highest_NQR_line_MHz": 10.8}, "S3": {"Vzz_1e21_V_per_m2": 10.3, "asymmetry": 0.01, "isotope": "33S", "quadrupole_coupling_size_MHz": 17.2, "highest_NQR_line_MHz": 8.61}}}, "structure": {"cell": {"a": 8.427, "b": 6.883, "c": 6.562}, "sites": [["Ag", "4b", 0.248, 0.1822, 0], ["Mn", "2a", 0, 0.3381, 0.4958], ["Sb", "2a", 0, 0.6991, 0.0091], ["S", "2a", 0, 0.3619, 0.1301], ["S", "2a", 0, 0.6568, 0.636], ["S", "4b", 0.2224, 0.1718, 0.614]], "relaxed_in": "r²SCAN", "starting_structure": "a calculated one from the Alexandria database"}, "ground_state": {"method": "r²SCAN", "program": "dft", "energy_above_hull_meV_per_atom": 83, "magnetic_order": "ferromagnetic"}, "notes_on_the_results": {"notes": ["Among the atoms of Sb, Vzz lies along 2 different directions.", "By Löwdin's projections, Sb's p orbital along the axis of Vzz holds 0.82 electrons, and the two across it 0.78 each on average. These counts move charge from anions to cations, so they compare only between sites with like neighbours, and to about 0.03 electron. In our tests an imbalance of under 0.2 electron followed the gradient poorly.", "At Ag, Mn, S1, S2 and S3, a coarser mesh of k-points may change the gradient by up to a quarter, or by 0.04 × 10²¹ V/m² where it is small.", "Where the asymmetry is near 1, Vzz's sign and axis say little.", "The remaining notes are on the crystal's structure and ground state.", "The ground state's bands, in r²SCAN, touch or overlap only slightly, and that functional can close a real gap."]}, "run_times": {"this_property": ["r²SCAN single point with electric field gradients, 2 runs (16 atoms, spin-polarised): 88 s (240 k-points) and 2.5 min (490 k-points) on 16 vCPUs (AMD EPYC).", "r²SCAN single point (16 atoms, 240 k-points, spin-polarised): 1.8 min on 16 vCPUs (AMD EPYC).", "Together these used 91 vCPU-minutes."]}}